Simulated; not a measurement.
{"formula": "RbNaReBr6", "space_group": "P-31c", "property": "orbital make-up of the electronic states", "method": {"name": "r²SCAN+rVV10, with Löwdin's projections of the states", "program": "our DFT code", "known_error": "In our tests on 61 crystals, our DFT code and VASP agreed within 0.05 eV on a centre and 1 point on a share nine times in ten, but another choice of orbitals often changes a share by 10 to 60% of itself, and typically moves a centre by 0.1 eV, or by 0.3 for an early metal's d and 0.7 for a metal's p."}, "notes": ["Our DFT code projects the states on free atoms' orbitals, made orthogonal by Löwdin's method, and our own script averages over energy, so counts and shares are approximate.", "A shell's centre is the mean energy of the middle 80% of its filled states, over all its element's atoms, and its marks are the means around their 10% and 90% points. Its count includes its share of the bonds, so a formally empty shell has one too.", "Energies are from the valence-band top, and states are counted down to −12 eV, or −17 for Rb 4p and Br 4p. A shell may have gaps between its marks, so its centre is a mean and needn't be a level. Weight in a distant band can pull a mark far out, and the centre too.", "The shares of the highest filled and the lowest empty state are means over any states that are degenerate with them. Those within 0.3 eV can differ, since a flatter band nearby can outweigh that state.", "The rest of the states lies in shells that aren't named, such as most elements' outer s, or in no orbital, as between the atoms. Most metals' empty p shells aren't projected on, so their neighbours' counts and shares take in part of that weight.", "These states are calculated without spin–orbit coupling, which would split Br 4p, Rb 4p and Re 5d.", "The remaining notes are on the crystal's structure and ground state.", "Without a U, the gap in r²SCAN+rVV10 of a compound with moments on an open d shell can be several times too narrow.", "With spin–orbit coupling a gap in r²SCAN+rVV10 is usually too narrow, so it needn't be nearer the real one than the gap without.", "The magnetic orders were compared without spin–orbit coupling, which is strong on Re, and can change which is lowest.", "r²SCAN+rVV10 can choose the wrong magnetic order, or give one to a crystal that really has none."], "caution": "The crystal's structure or ground state is in some doubt; see the notes after the results.", "values": {"filled_shells": {"Rb 4p": {"electrons_per_atom": 6.0, "centre_eV": -9.81, "lower_mark_eV": -9.8, "upper_mark_eV": -9.8}, "Re 5d": {"electrons_per_atom": 5.1, "centre_eV": -2.7, "lower_mark_eV": -4.0, "upper_mark_eV": -0.1}, "Br 4p": {"electrons_per_atom": 5.4, "centre_eV": -2.02, "lower_mark_eV": -3.9, "upper_mark_eV": -0.7}}, "shares_within_0.3_eV_of_the_valence_band_top_percent": {"Re 5d": 49, "Br 4p": 49, "the rest": 2}, "shares_within_0.3_eV_of_the_conduction_band_bottom_percent": {"Re 5d": 77, "Br 4p": 19, "the rest": 4}, "shares_of_the_highest_filled_state_percent": {"Br 4p": 51, "Re 5d": 48, "the rest": 1}, "shares_of_the_lowest_empty_state_percent": {"Re 5d": 78, "Br 4p": 17, "the rest": 5}}, "structure": {"cell": {"a": 7.188, "c": 13.988}, "sites": [["Rb", "2b", 0, 0, 0], ["Na", "2c", "1/3", "2/3", 0.25], ["Re", "2d", "2/3", "1/3", 0.25], ["Br", "12i", 0.0414, 0.3902, 0.6446]], "relaxed_in": "r²SCAN+rVV10", "starting_structure": "a calculated one from the Alexandria database"}, "ground_state": {"method": "r²SCAN+rVV10", "program": "our DFT code", "energy_above_hull_meV_per_atom": 70, "magnetic_order": "antiferromagnetic"}, "notes_on_the_results": {"notes": ["The highest energy at which Rb 4p holds most of the states is −9.76 eV, and the next band begins 4.80 eV above that.", "The remaining notes are on the crystal's structure and ground state.", "The ground state's band edges weren't searched for again with spin–orbit coupling, so its gap with that may be too wide."]}, "run_times": {"this_property": ["Our DFT code, r²SCAN+rVV10 single point with density of states (36 atoms, 36 k-points, 160-point k-mesh for the density of states, spin-polarised): 10 min on 16 vCPUs (Intel Xeon)."]}}